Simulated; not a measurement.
{"formula": "Gd2Te4O11", "space_group": "C2/c", "property": "magnetic ground state among collinear orders", "method": {"name": "r²SCAN", "program": "dft", "known_error": "On compounds whose moments are Gd's in our tests, it told rightly whether a magnet has a net moment or is an antiferromagnet in 74 of 88, and gave a net moment to 14 of the 68 antiferromagnets. Its competing phases and elements may have used any of our builds. Put on one zero, their energies agreed within 0.13 meV per atom in nine of ten, but about one magnetic run in fifty ended in another state."}, "notes": ["The moments are spins alone, and a site's is that within a sphere whose radius is about 0.4 of its atom's shortest bond.", "The values with spin–orbit coupling rest on a further run, with no atom moved and the spins started along c. All the others leave it out.", "The gap in r²SCAN is typically 20 to 30% too narrow, by our tests."], "caution": "Some of these results are doubtful; see the notes after them.", "values": {"magnetic_order": "antiferromagnetic", "kind_of_order_is_decided_in_this_method": true, "net_moment_μB_per_formula_unit": 0.0, "site_moments_μB": {"Gd": [6.87, -6.87]}, "with_spin_orbit": {"sizes_of_spin_moments_μB": {"Gd": 6.84}}, "without_it_on_the_same_k_points": {"sizes_of_spin_moments_μB": {"Gd": 6.87}}, "list_of_orders": [{"order": "the ground state's order (spins opposed in all of the Gd–Gd pairs at 3.79 Å, all at 3.86 Å and all at 7.30 Å)", "energy_meV_per_magnetic_atom": -1.1}, {"order": "spins opposed in all of the Gd–Gd pairs at 3.79 Å, all at 3.86 Å and none at 7.30 Å", "energy_meV_per_magnetic_atom": -1.1}, {"order": "spins opposed in none of the Gd–Gd pairs at 3.79 Å, all at 3.86 Å and all at 7.30 Å", "energy_meV_per_magnetic_atom": -0.6}, {"order": "spins opposed in none of the Gd–Gd pairs at 3.79 Å, all at 3.86 Å and none at 7.30 Å", "energy_meV_per_magnetic_atom": -0.6}, {"order": "parallel spins", "energy_meV_per_magnetic_atom": 0}]}, "structure": {"cell": {"a": 12.508, "b": 5.176, "c": 16.238, "beta": 105.54}, "sites": [["Gd", "8f", 0.1184, 0.2477, 0.0369], ["Te", "8f", 0.1202, 0.2223, 0.6993], ["Te", "8f", 0.1298, 0.2196, 0.3738], ["O", "4e", 0, 0.6515, 0.25], ["O", "8f", 0.0244, 0.0854, 0.5976], ["O", "8f", 0.0716, 0.3866, 0.4546], ["O", "8f", 0.1462, 0.4462, 0.1683], ["O", "8f", 0.2076, 0.0428, 0.9453], ["O", "8f", 0.2472, 0.0658, 0.6267]], "relaxed_in": "r²SCAN", "starting_structure": "a measured one from the Crystallography Open Database"}, "ground_state": {"method": "r²SCAN", "program": "dft", "energy_above_hull_meV_per_atom": 0}, "notes_on_the_results": {"notes": ["By their coarse meshes of k-points, the list's energies can be several meV off.", "Spins are opposed in all of the Gd–Gd pairs at 3.79 Å and in all at 3.86 Å. The spins form alternating (100) layers, 2.9 to 3.2 Å apart.", "This is the lowest state found from 12 collinear starts. The list's distances and energies, per Gd, are from rougher runs with fewer k-points, on the structure relaxed from parallel spins. With the full k-points, and relaxed only where that promised a gain, this state lies 1.1 meV per Gd below parallel spins. Relaxing this order promised next to no gain, so its structure is the one to which the parallel start relaxed. The list leaves out further states, from −0.6 up."]}}